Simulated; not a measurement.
{"material": "an amorphous solid of 21.0% Se, 79.0% Te by atoms", "nominal_atomic_percent": {"Se": 21.0, "Te": 79.0}, "how_its_cells_were_made": "A learned potential (a NEP) cooled 6 melts of about 100 atoms (starting temperature 1200 K) at 0.7 K/ps, under 0.3 GPa, and another, PET-MAD, annealed them. VASP, in r²SCAN+rVV10 without spin, then relaxed each glass's atoms and volume at 0 K. The melts were cooled under a load, which was chosen to bring six trial glasses near their measured densities. So fast a quench leaves more disorder than a real glass has, and the composition may really crystallise or unmix.", "cells": 6, "density": {"method": "The volume that VASP's r²SCAN+rVV10 gave after the learned potential's quench.", "known_error": "It was about 4% under the measured density in 32 chalcogenide glasses and films.", "g_per_cm3": 5.59}, "thermal_conductivity": {"method": "Calculated by the harmonic theory of Allen and Feldman, in r²SCAN+rVV10 without spin, by our plane-wave PAW DFT code. That relaxed each cell's atoms again at its volume, to 0.003 eV/Å, and found its force constants by perturbation theory, at 300 eV and Γ. They were interpolated to 4×4×4 wavevectors, with the long-ranged forces of the Born charges. Those forces are left out in cells 1, 2, 3, 5 and 6, and the levels there are smeared by 0.05 eV. A mode's diffusivity sums its couplings to the others by the heat flux, and we gave that sum's delta function a Gaussian's standard deviation of 0.25 to 0.27 meV, which is four spacings of the lower half of the modes. The modes have Bose–Einstein statistics, and the structure is frozen at every temperature. Anharmonicity, the long free paths of sound waves, any electrons' heat and a film's interfaces are left out.", "known_error": "It usually reads low, and it failed its check on changes. For about 35 chalcogenide glasses and films at room temperature, it gave a median of about 0.75 of the measured value, and 0.6 to 1.15 for eight in ten. Most bulk selenides read about 0.7, as did Ge₂Sb₂Te₅, the best-measured film, while one laboratory's films and two Te-rich glasses mostly read high. It followed the changes among bulk Ge–Ga–Se glasses, but among like tellurides it did worse than assuming none. Other temperatures are unchecked, and many such glasses soften or crystallise below 600 K.", "numerical_tests": "In tests on about ten chalcogenide cells, another k-point moved the value at 300 K by up to 4%, and the recommended 500 eV by about 1% at most. Leaving out the Born charges' forces lowered it by 2 to 6%. VASP's force constants, with our own sum, gave 7% more in one cell. Twice the atoms moved GeSe₂'s by −1 ± 3%.", "cautions": ["Some of these results are doubtful; see the notes after them."], "at_300_k_w_per_m_k": 0.149, "its_standard_error_over_the_cells": 0.004, "by_cell_at_300_k_w_per_m_k": {"1": 0.142, "2": 0.149, "3": 0.137, "4": 0.15, "5": 0.159, "6": 0.158}, "thermal_diffusivity_at_300_k_mm2_per_s": 0.128, "by_temperature_w_per_m_k": {"100 K": 0.141, "150 K": 0.146, "200 K": 0.148, "250 K": 0.149, "300 K": 0.149, "400 K": 0.15, "500 K": 0.15, "600 K": 0.15}, "notes_on_the_results": {"cautions": ["In cells 4, 5 and 6, some interpolated modes away from Γ are imaginary, and are left out.", "Cell 1: Its response to a field was very uneven, or off by over 10% by the program's estimate, so it was run again without the field.", "Cell 2: Its response to a field was very uneven, or off by over 10% by the program's estimate, so it was run again without the field."]}}, "minimum_thermal_conductivity": {"method": "Cahill and Pohl's formula, for comparison, with the speeds of sound from Voigt's averages of VASP's r²SCAN+rVV10 elastic constants. For those a learned potential proposed how the ions follow a strain.", "known_error": "It reads high. For about 35 chalcogenides, the value at 300 K was a median 1.3 times the measured one, and 1.1 to 2.1 for eight in ten. Such cells' Young's moduli average about 14% under the measured ones, so the speeds are probably a little low.", "longitudinal_and_transverse_speeds_km_per_s": [2.11, 1.11], "at_300_k_w_per_m_k": 0.22, "at_high_temperature_w_per_m_k": 0.23}, "thermodynamics": {"method": "Our harmonic sums over the same r²SCAN+rVV10 modes of our DFT code, at constant volume.", "known_error": "They weren't checked against measurements. They leave out anharmonicity, expansion, the glass transition and the configurational entropy.", "heat_capacity_j_per_g_k": {"100 K": 0.178, "150 K": 0.195, "200 K": 0.202, "250 K": 0.206, "300 K": 0.208, "400 K": 0.21, "500 K": 0.211, "600 K": 0.211}, "vibrational_entropy_at_300_k_j_per_k_and_mole_of_atoms": 50.6, "zero_point_energy_mev_per_atom": 17.2}, "vibrations": {"method": "Our sums over the same harmonic r²SCAN+rVV10 modes and Allen–Feldman diffusivities of our DFT code, with the cells pooled. A participation ratio is 1 where all atoms share a mode's energy equally.", "known_error": "They weren't checked against measurements. In four cells of various glasses, VASP's wavenumbers agreed within about 5 cm⁻¹ (root mean square). So small a cell describes the lowest band poorly, and overstates a localised mode's participation ratio.", "columns": ["per cent of the modes", "their mean diffusivity in mm²/s", "per cent of the conductivity at 300 K", "their mean participation ratio at Γ", "per cent of the infrared intensity at Γ, by the Born charges of cell 4"], "by_wavenumber_per_cm": {"0 to 20": [4.3, 0.443, 15.2, 0.43, 0.9], "20 to 40": [13.8, 0.256, 28.0, 0.51, 5.0], "40 to 60": [16.3, 0.183, 23.7, 0.49, 8.1], "60 to 80": [15.8, 0.129, 16.0, 0.43, 15.4], "80 to 100": [12.0, 0.089, 8.3, 0.34, 15.3], "100 to 120": [6.7, 0.051, 2.7, 0.19, 12.9], "120 to 140": [7.3, 0.044, 2.5, 0.17, 14.2], "140 to 160": [8.9, 0.035, 2.4, 0.18, 12.9], "160 to 180": [7.3, 0.017, 1.0, 0.11, 8.3], "180 to 200": [3.8, 0.006, 0.2, 0.05, 5.2], "200 to 220": [2.9, 0.003, 0.1, 0.04, 1.3], "220 to 240": [0.7, 0.001, 0.0, 0.02, 0.0], "240 to 260": [0.1, 0.0, 0.0, 0.02, 0.3], "260 to 280": [0.1, 0.0, 0.0, 0.02, 0.0]}}, "run_times": ["melt and quench on a learned NEP in LAMMPS, and an anneal on PET-MAD-S 1.6, 6 runs (100 atoms): 1,000 to 1,146 s each on 4 vCPUs (AMD EPYC).", "r²SCAN+rVV10 relaxation, perturbation theory with a field and Allen–Feldman sums in our DFT code, 3 runs (100 atoms): 3,726 to 3,786 s each on 16 vCPUs (AMD EPYC).", "r²SCAN+rVV10 relaxation, perturbation theory and Allen–Feldman sums in our DFT code, 5 runs (100 atoms): 3,120 to 3,628 s each on 16 vCPUs (AMD EPYC)."]}